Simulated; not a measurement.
{"formula": "Ag2In2GeS6", "space_group": "Cc", "property": "vacancy", "of": {"defect": "Ge vacancy", "charge": 0}, "method": {"name": "r²SCAN supercell, relaxed in a fixed cell", "program": "dft", "known_error": "In 25 pure metals the vacancy's energy was 0.3 eV from the measured one on average and up to 1.1 eV off, and five vacancies other than O's in compounds with a gap were 0.2 to 1.1 eV too low; no alloy or metallic compound was checked, and of magnetic compounds only two oxides, whose O vacancies were 0.3 and 0.9 eV too high."}, "notes": ["It is in a supercell of 66 atoms that repeats every 12.3 Å.", "In the compound the chemical potential of Ge is at most its element's, and wherever it is lower, the vacancy costs less by as much.", "Only the neutral defect was calculated, though in a crystal with a gap a charged one may cost less.", "The remaining notes are on the crystal's structure and ground state.", "r²SCAN puts Cu's and Ag's filled d levels too high, so such a compound's gap is typically 0.6 to 1.1 eV too narrow, and can close."], "caution": "Some of these results are doubtful; see the notes after them.", "values": {"formation_energy_with_its_atom_put_in_its_element_eV": 2.97, "element_as": "Ge (space group Fd-3m)", "change_of_net_moment_muB": 0.0}, "structure": {"cell": {"a": 12.338, "b": 7.255, "c": 12.313, "beta": 109.51}, "sites": [["Ag", "4a", 0, 0.0888, 0], ["Ag", "4a", 0.1991, 0.2845, 0.6499], ["In", "4a", 0.0192, 0.4062, 0.3017], ["In", "4a", 0.3398, 0.0652, 0.9984], ["Ge", "4a", 0.2724, 0.235, 0.2431], ["S", "4a", 0.0085, 0.2613, 0.4812], ["S", "4a", 0.1985, 0.0065, 0.8007], ["S", "4a", 0.2005, 0.2579, 0.0542], ["S", "4a", 0.2207, 0.4841, 0.3175], ["S", "4a", 0.3929, 0.2243, 0.6142], ["S", "4a", 0.4608, 0.2405, 0.2961]], "relaxed_in": "r²SCAN", "starting_structure": "a calculated one from the Materials Project"}, "ground_state": {"method": "r²SCAN", "program": "dft", "energy_above_hull_meV_per_atom": 0, "magnetic_order": "none"}, "notes_on_the_results": {"notes": ["With no atom moved, it would take 6.80 eV in a run without spin, and perhaps far less with spin.", "Relaxing moves the nearest atoms: 4 S by between 0.55 Å inwards and 0.04 Å outwards. That counts only the distance from the site, and the whole move is up to 1.28 Å. The distances that shorten by 0.4 Å or more, to under 3.6 Å, are 1 S–S from 3.57 to 2.08 Å, 1 S–S from 3.72 to 2.10 Å, 1 In–S from 3.69 to 3.07 Å and 2 In–S from 3.99 to 3.40 Å.", "The crystal's gap in r²SCAN is 1.38 eV, and the vacancy leaves no level deep in it, and no free electrons or holes. Its filled levels lie up to about 0.2 eV above the valence band.", "A learned potential (PET-OMat) gave DFT its first guess. It also pushed the atoms around this vacancy to look for other minima, and the lowest that it reached in that way led DFT to a higher form. From the undistorted crystal, DFT reached the same energy. Ten further starting structures for DFT had a new bond or two between the vacancy's anions, or one anion moved into the empty site. Those gave no clearly lower form. Also relaxed: the same site from a pushed guess, 0.14 eV higher (its largest move is S's 1.19 Å and its shortest new contact is S–S at 2.09 Å); the same site from a starting structure with an anion in the empty site, 0.28 eV higher (its largest move is S's 1.32 Å, its shortest new contact is S–S at 2.07 Å and its highest filled level lies about 0.4 eV above the valence band); the same site from a starting structure with bonded anions, 0.41 eV higher (its largest move is S's 1.63 Å and its shortest new contact is S–S at 2.04 Å); the same site from a starting structure with bonded anions, 0.92 eV higher.", "The remaining notes are on the crystal's structure and ground state.", "Learned potentials relaxed some other structures of this formula and put them higher, and DFT didn't calculate them, so one may still be lower."]}, "run_times": {"this_property": ["The learned potential PET-OMat, relaxations of a supercell with a vacancy (65 atoms, 1 defect position): 91 s on 16 vCPUs (AMD EPYC).", "r²SCAN relaxation in a fixed cell, 14 runs (5 k-points): from 66 s (66 atoms, 7 steps) to 2.2 min (65 atoms, 14 steps) on 16 vCPUs (Intel Xeon), summing to 23 min.", "r²SCAN single point, 29 runs (65 atoms): from 31 s to 2.4 min (both of those: 5 k-points, spin-polarised) on 16 vCPUs (Intel Xeon), summing to 30 min.", "r²SCAN single point, 2 runs (22 atoms): 25 s (15 k-points) and 41 s (36 k-points) on 4 vCPUs (Intel Xeon).", "Together these used 14 vCPU-hours.", "Its runs, timed or not, include those on the perfect crystal, but not any shared ones behind its element's energy."]}}